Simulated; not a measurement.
{"formula": "PtS2", "space_group": "P-3m1", "property": "point defect", "of": {"defect": "interstitial Pt"}, "method": {"name": "HSE06 supercell at one k-point, with the atoms held where r²SCAN+rVV10 left them after a search in PBEsol, and corrected for its size", "program": "VASP 6.6.1, with our DFT code for the band gap and the permittivities, and pydefect 0.10.1 for the correction", "known_error": "This sort of defect wasn't checked systematically, but donors' levels deeper than 0.1 eV were 0.3 eV from measured ones on average, and anion vacancies' 0.5 eV."}, "notes": ["Charges from +4 to −2 were calculated, in a supercell of 54 atoms whose images lie 10.7 Å apart. There, at one mean-value k-point, away from Γ, VASP relaxed 18 defect structures with PBEsol, and then, with r²SCAN+rVV10, the best at each charge that the defect held. A relaxation stops, often at its first step in the second functional, once it is predicted to gain under 4 meV more in the first or 8 meV in the second, and that gain is counted. One that runs out of steps may have up to 50 meV left. The size correction (after Kumagai and Oba) uses a static permittivity of 9.9 to 19.4 by axis.", "Only the nearest neighbours are listed, so longer bonds may be left out."], "caution": "Some of these results are doubtful; see the notes after them.", "values": {"host_band_gap_eV": 1.22, "stable_charges": null, "transition_levels": null}, "structure": {"cell": {"a": 3.552, "c": 5.127}, "sites": [["Pt", "1a", 0, 0, 0], ["S", "2d", "1/3", "2/3", 0.2391]], "relaxed_in": "r²SCAN+rVV10", "starting_structure": "a measured one from the Crystallography Open Database"}, "ground_state": {"method": "r²SCAN+rVV10", "program": "our DFT code", "energy_above_hull_meV_per_atom": 0, "magnetic_order": "none"}, "notes_on_the_results": {"notes": ["VASP then ran HSE06 on three of the defect's structures and on the perfect cell, with the atoms held. Those are the states that were stable in r²SCAN or might become so, and the hybrid hasn't tested any other charge. The valence-band top is the perfect cell's highest level, moved by r²SCAN's step from its k-point to the true top, and the gap of 1.2 eV is HSE06's by our DFT code. These values leave out spin–orbit coupling, which widens the ground state's gap by 0.05 eV.", "The study in r²SCAN has these doubts. A separate search, for the crystal's doping limits, found this defect lower, with a formation energy at the valence-band top of 2.46 eV at a charge of +2 and 2.28 eV at +1. So which charges are stable isn't settled, nor is any level or energy that this undercuts. The hybrid ran only on its structures, so a level beside a charge of +2 and +1 isn't settled here either.", "The defect seems to be neutral at every Fermi level, with no level found in the gap. No positive state was found to be stable in the gap. No negative state was found to be stable in the gap (though the crossing (0/−1) lies only 0.04 eV inside the conduction band).", "Counting from the valence-band top, the study from r²SCAN+rVV10's energies, in the same gap, has no level in the gap.", "At a charge of 0, it has 3 S at 2.21 to 2.32 Å and 1 Pt at 2.58 Å.", "Where Pt has a partly filled d or f shell, its levels are less sure, since its structures and spins are r²SCAN's, and a hybrid too can misplace such a shell. Not every starting structure settled in the search for a distortion that traps an electron at a charge of +2, so a lower state at a charge of +1 may have been missed.", "The remaining notes are on the crystal's structure and ground state.", "At its size, the gap in r²SCAN+rVV10 is typically 20 to 40% too narrow, by our tests, and can be under half the real one."]}, "run_times": {"this_property": ["Our DFT code, r²SCAN single point, 2 runs (3 atoms): 2 s (240 k-points) and 7 s (864 k-points) on 4 vCPUs (Intel Xeon).", "Our DFT code, r²SCAN single point with band energies, 4 runs (3 atoms): from 2 s (384 k-points, bands at 4 k-points) to 11 s (450 k-points, bands at 232 k-points) on 4 vCPUs, summing to 23 s.", "Our DFT code, HSE06 single point with band energies (3 atoms, 288 k-points, bands at 3 k-points): 16 s on 16 vCPUs (AMD EPYC).", "Our DFT code, HSE06 single point (3 atoms, 288 k-points): 7 s on 16 vCPUs (AMD EPYC).", "Our DFT code, r²SCAN DFPT Γ-point phonons, permittivity and Born charges with their ground state (3 atoms, 450 k-points, 576-point k-mesh for the field's response in a reduced basis): 79 s on 4 vCPUs (AMD EPYC).", "pydefect, finite-size charge corrections, 23 runs: 2 to 3 s each on 4 vCPUs, summing to 49 s.", "Its runs, timed or not, include those on the perfect crystal, and the semilocal search for the defect's structures."]}}